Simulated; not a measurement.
{"formula": "TlUBr4", "space_group": "C2/c", "property": "electric field gradients and quadrupole couplings", "method": {"name": "r²SCAN+U (U = 1 eV on uranium)", "program": "dft", "known_error": "In our tests on 74 crystals, none a known magnet or with a U, 83 quadrupole couplings lay typically 10% from the measured ones, but small ones can be far off, and in four salts with nearly degenerate d orbitals Fe's Mössbauer splittings were mostly 1.6 to 3 times too large."}, "notes": ["The gradients are for atoms at rest. Vzz is the tensor's principal value of largest size. A coupling is the size of eQVzz/h, for the isotope's tabulated quadrupole moment Q (Stone, IAEA, INDC(NDS)-0833, 2021). A site's number counts its element's sites in the structure's order.", "Spin–orbit coupling is left out, which can move the gradients at and beside Tl and U. In our tests it moved some heavy elements' by next to nothing, and Bi's in Bi₂Se₃ by over half.", "We haven't compared a gradient at Tl with measurement, so the known error doesn't cover it.", "The gradients are those of the magnetic state, whose order, uneven filling of the orbitals or slight distortion can give a site a gradient or an asymmetry that the structure's symmetry forbids. Where it makes a site's atoms differ, the largest is given. An NQR line leaves out the hyperfine field of that order, which would split it.", "The remaining notes are on the crystal's structure and ground state.", "The ground state's moments on uranium are the spins alone, without the orbital moments that spin–orbit coupling brings. The real moments on uranium, and their order, may be quite different, or they may vanish.", "The ground state's two gaps alone don't show whether spin–orbit coupling has inverted the bands.", "In our tests on UO₂, CeO₂ and CeF₃, the gap in r²SCAN+U was about 1 to 3 eV too narrow (against the measured gaps in Chen and Kaltsoyannis, J. Phys. Chem. C 126, 11426, 2022; Lukens et al., Chemical Science, 2023; and Itoh et al., Journal of Luminescence, 2009).", "r²SCAN+U can choose the wrong magnetic order, or give one to a crystal that really has none."], "caution": "The crystal's structure or ground state is in some doubt; see the notes after the results.", "structure": {"cell": {"a": 9.739, "b": 14.146, "c": 7.108, "beta": 121.71}, "sites": [["Tl", "4e", 0, 0.1354, 0.25], ["U", "4e", 0, 0.5013, 0.25], ["Br", "8f", 0.098, 0.3358, 0.5681], ["Br", "8f", 0.218, 0.0586, 0.7935]], "relaxed_in": "r²SCAN+U (U = 1 eV on uranium)", "starting_structure": "a calculated one from the Alexandria database"}, "values": {"sites": {"Tl": {"Vzz_1e21_V_per_m2": 6.48, "asymmetry": 0.1}, "U": {"Vzz_1e21_V_per_m2": null}, "Br1": {"Vzz_1e21_V_per_m2": -13.0, "asymmetry": 0.68, "Vzz_axis": "at 89° to its shortest bond (to U)", "isotope": "79Br", "quadrupole_coupling_size_MHz": 97.1, "highest_NQR_line_MHz": 52.2}, "Br2": {"Vzz_1e21_V_per_m2": -14.4, "asymmetry": 0.48, "Vzz_axis": "at 86° to its shortest bond (to U)", "isotope": "79Br", "quadrupole_coupling_size_MHz": 108, "highest_NQR_line_MHz": 55.9}}}, "ground_state": {"method": "r²SCAN+U", "program": "dft", "energy_above_hull_meV_per_atom": 80, "magnetic_order": "ferromagnetic", "kind_of_order_is_decided_in_this_method": false}, "notes_on_the_results": {"notes": ["In 10²¹ V/m², Vzz comes out as −8.53 (asymmetry 0.65) at U. That isn't given as a value, since the f shell may be partly filled, and this calculation can't be relied on for which of its orbitals are filled.", "By Löwdin's projections, Br1's p orbital along the axis of Vzz holds 1.84 electrons, and the two across it 1.74 each on average; Br2's p orbital along the axis of Vzz holds 1.86 electrons, and the two across it 1.73 each on average. These counts move charge from anions to cations, so they compare only between sites with like neighbours, and to about 0.03 electron. In our tests an imbalance of under 0.2 electron followed the gradient poorly.", "The remaining notes are on the crystal's structure and ground state.", "The magnetic order is undecided, since the lowest states are too close to rank with confidence.", "The electrons with a U may settle in several states, and this is the lowest that a search found in this cell."]}, "run_times": {"this_property": ["r²SCAN+U single point with electric field gradients (12 atoms, 128 k-points, spin-polarised): 1.8 min on 16 vCPUs (Intel Xeon).", "r²SCAN+U single point (12 atoms, 128 k-points, spin-polarised): 25 s on 16 vCPUs (AMD EPYC).", "Together these used 35 vCPU-minutes."]}}